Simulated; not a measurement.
{"material": "amorphous Al₂Zn₂O₅ on monolayer MoS₂", "family": "amorphous insulators on monolayer channels", "design": {"channel": "MoS2", "host": "Zn", "guest": "Al", "share": 0.5, "nitrogen": 0}, "what": "one periodic stack of amorphous Al₂Zn₂O₅ and monolayer MoS₂, with two interfaces", "formula": "Al32Mo12Zn32H8O84S24", "method": "A stack is periodic, with one perfect trigonal prismatic sheet of 12 formula units between the two faces of a film of the insulator. The film was melted and quenched alone by the learned potential PET-MAD, with every mass set to 25 u, and four hydrogens on each face, which extra anions balance (two H₂O in an oxide). Restraints kept it within 21 Å, the anions apart, and each hydrogen on an anion near its face. That potential, with D3's dispersion, laid the sheet on the film and set the stack's height. Then r²SCAN+rVV10 relaxed its atoms for up to about eight steps at Γ, and r²SCAN at one other k-point lined up the sheet and the film's middle by the potentials at their atoms. The insulator's edges are medians over 6 cells of the glass alone, which PET-MAD quenched and r²SCAN relaxed. They are from PBE0 with 1/ε∞ of exact exchange, in one snapshot of PET-MAD's zero-point and 300 K vibrations. The sheet is cut from the 2H crystal, as r²SCAN+rVV10 relaxes that. Its edges are the free sheet's in HSE06, each moved as spin–orbit coupling moves r²SCAN's. The code is our DFT code, but for the crystal, the spin–orbit shifts and the glass's ε∞, which are VASP's.", "check_against_measurements": {"summary": "This method failed its check, against 20 barriers for holes by photoemission on MoS₂ and WS₂ of one or more layers. A change of insulator was 1.31 eV off (root mean square), where 0.5 was allowed and predicting no change gives 1.28. The values were 1.0 eV off, and the worst, one each of TiO₂ and ZnO, 2.5 eV. Three changes of channel on silica were 0.95 eV off, against 0.57. Six conduction edges by internal photoemission were from 0.4 eV too low to 1.4 eV too high. These figures are from before hydrogen was tethered to the anions in the melt. The channel's gap, which the barrier for electrons subtracts, is unchecked, as are the density, the permittivity and the bonds.", "properties": {}}, "caveats": ["The barriers rest on the dipoles of the film's faces, which the potential and the assumed amount of hydrogen set, and the standard errors leave that out. The potential feels no long-range field, and nothing keeps a film unpolarised. So a stack's barriers are for the film's middle, between faces whose own can differ by 2 eV. An insulator that is grown on a sheet may meet it quite differently, and its screening of the sheet's gap isn't included.", "A stack has a gap if r²SCAN gives it over 0.3 eV at its one k-point. The others are averaged in, and the mean is unsound if they are the majority.", "By our own rule, a cell is partly crystallised if its cations' strongest Bragg peak is over half a perfect crystal's. Glassy ones have 0.15 to 0.4 of it, and some lie between.", "The hybrid's gaps of these glasses can miss those of real films by about 2 eV either way. Silica's is 9.9 eV against a measured 8.9 (Afanas'ev and Stesmans, 2000).", "The quick quench leaves defects in some films, such as molecules of water, or silicon with under four anions."], "against_photoemission": "This very pair wasn't compared. In the check's Al₂O₃ on monolayer MoS₂, the insulator's conduction edge over the channel's valence edge is 0.31 eV above one group's measured value, and the barrier for holes is 0.61 eV below one group's measured value. In the check's Al₂O₃ on multilayer MoS₂, the barrier for holes is within 0.1 eV of the median of 2 series of measurements (whose values span 0.0 eV). In the check's Al₀.₅₇Hf₀.₄₃O₁.₇₂ on multilayer MoS₂, the barrier for holes is 0.18 eV below one group's measured value. In the check's Al₀.₇₁Hf₀.₂₉O₁.₆₅ on multilayer MoS₂, the barrier for holes is 0.25 eV below one group's measured value. In the check's ZnO on multilayer MoS₂, the barrier for holes is 2.50 eV below one group's measured value. This design may miss by another amount.", "this_stack": {"electron_barrier_ev": 1.764, "hole_barrier_ev": 1.445, "r2scan_gap_at_one_k_point_ev": 1.817}, "mean_of_all_stacks": {"electron_barrier_ev": 1.487, "hole_barrier_ev": 1.724, "percent_with_a_gap": 100.0}, "partly_crystallised": false, "strongest_bragg_peak_of_the_cations": 0.217, "closest_pair_across_without_hydrogen": {"atoms": "S–Zn", "angstrom": 2.55}, "hydrogens_on_no_anion": 0, "oxygens_with_two_or_more_hydrogens": 0, "quench_ps": 15.6, "structure_from_learned_potential": {"lattice_angstrom": [[11.0, 0.0, 0.0], [-5.5, 9.526, 0.0], [0.0, 0.0, 26.603]], "sites_fractional": [["Mo", 0.1985, 0.6716, 0.0659], ["S", 0.8647, 0.3385, 0.008], ["S", 0.8625, 0.3378, 0.1248], ["Mo", 0.3645, 0.0051, 0.0657], ["S", 0.032, 0.6736, 0.0086], ["S", 0.0307, 0.6705, 0.1246], ["Mo", 0.1977, 0.171, 0.0667], ["S", 0.8645, 0.8381, 0.0087], ["S", 0.8631, 0.8371, 0.1251], ["Mo", 0.3635, 0.5035, 0.0657], ["S", 0.03, 0.1696, 0.0094], ["S", 0.0301, 0.1713, 0.1252], ["Mo", 0.5324, 0.8381, 0.0647], ["S", 0.1961, 0.5034, 0.0074], ["S", 0.198, 0.5054, 0.1245], ["Mo", 0.5298, 0.3371, 0.0657], ["S", 0.1966, 0.0045, 0.0077], ["S", 0.1992, 0.0061, 0.1249], ["Mo", 0.6959, 0.6693, 0.0661], ["S", 0.3627, 0.3363, 0.0077], ["S", 0.3645, 0.3385, 0.1247], ["Mo", 0.8626, 0.0045, 0.067], ["S", 0.5303, 0.6696, 0.0068], ["S", 0.5293, 0.6714, 0.1239], ["Mo", 0.6968, 0.1707, 0.0658], ["S", 0.3643, 0.8381, 0.0069], ["S", 0.3688, 0.8392, 0.1227], ["Mo", 0.8635, 0.5043, 0.0659], ["S", 0.5306, 0.1713, 0.0071], ["S", 0.5304, 0.1714, 0.1244], ["Mo", 0.032, 0.8389, 0.0671], ["S", 0.6972, 0.5042, 0.0072], ["S", 0.6962, 0.5021, 0.1239], ["Mo", 0.0302, 0.3377, 0.0668], ["S", 0.6993, 0.0055, 0.0071], ["S", 0.6955, 0.0041, 0.1243], ["O", 0.0852, 0.3029, 0.6829], ["Zn", 0.7163, 0.1658, 0.2784], ["Zn", 0.2684, 0.9907, 0.8471], ["O", 0.5122, 0.7006, 0.2953], ["Al", 0.2645, 0.6358, 0.5341], ["Al", 0.4455, 0.1231, 0.5351], ["O", 0.8354, 0.186, 0.4684], ["O", 0.9152, 0.3114, 0.8112], ["O", 0.7001, 0.9936, 0.3336], ["Zn", 0.7154, 0.4043, 0.3744], ["Al", 0.0266, 0.3777, 0.323], ["Zn", 0.928, 0.5676, 0.568], ["Zn", 0.0205, 0.4897, 0.7834], ["O", 0.1421, 0.0917, 0.6612], ["Al", 0.1178, 0.1079, 0.799], ["Al", 0.3683, 0.9271, 0.2601], ["O", 0.248, 0.8218, 0.8711], ["O", 0.4806, 0.5692, 0.4222], ["Al", 0.8493, 0.1496, 0.7808], ["O", 0.7843, 0.9251, 0.2518], ["Zn", 0.473, 0.9035, 0.4612], ["O", 0.9109, 0.2558, 0.2787], ["Zn", 0.3034, 0.5637, 0.4377], ["Al", 0.0112, 0.5405, 0.4159], ["O", 0.0093, 0.2527, 0.3704], ["O", 0.7256, 0.2765, 0.8971], ["Al", 0.3367, 0.6427, 0.316], ["Zn", 0.5432, 0.3748, 0.4812], ["O", 0.058, 0.5491, 0.7132], ["Zn", 0.1306, 0.9814, 0.2967], ["O", 0.416, 0.1785, 0.8379], ["O", 0.2457, 0.469, 0.527], ["O", 0.6109, 0.2374, 0.5056], ["O", 0.1194, 0.6682, 0.5373], ["Zn", 0.4432, 0.4191, 0.3788], ["O", 0.2017, 0.2489, 0.8401], ["O", 0.361, 0.9707, 0.4975], ["Zn", 0.179, 0.3962, 0.8747], ["O", 0.0751, 0.2168, 0.5838], ["O", 0.3209, 0.7241, 0.4777], ["O", 0.709, 0.0317, 0.5609], ["Zn", 0.1709, 0.0922, 0.4903], ["Al", 0.2145, 0.0296, 0.7055], ["Zn", 0.9453, 0.6591, 0.315], ["O", 0.1134, 0.7255, 0.4283], ["O", 0.0814, 0.1778, 0.4522], ["O", 0.555, 0.9392, 0.6545], ["Zn", 0.0564, 0.3699, 0.5569], ["Zn", 0.7201, 0.1988, 0.5938], ["O", 0.39, 0.0679, 0.6982], ["Zn", 0.6536, 0.7339, 0.4335], ["O", 0.8456, 0.7828, 0.4409], ["Al", 0.6411, 0.5381, 0.7592], ["Al", 0.9812, 0.7838, 0.7815], ["Al", 0.1144, 0.1419, 0.3886], ["Al", 0.4243, 0.983, 0.6491], ["O", 0.5242, 0.3119, 0.4132], ["Zn", 0.5885, 0.8417, 0.5972], ["O", 0.2889, 0.6559, 0.3778], ["O", 0.2041, 0.4712, 0.2981], ["O", 0.3562, 0.393, 0.6288], ["Zn", 0.4714, 0.2368, 0.3022], ["O", 0.9684, 0.0893, 0.7695], ["Al", 0.625, 0.8821, 0.2807], ["Zn", 0.9791, 0.0972, 0.6972], ["O", 0.8784, 0.9572, 0.5233], ["Zn", 0.5777, 0.0413, 0.3623], ["O", 0.3753, 0.6366, 0.6785], ["O", 0.6288, 0.3829, 0.7331], ["Al", 0.7869, 0.3137, 0.4877], ["Zn", 0.9015, 0.04, 0.5908], ["O", 0.2406, 0.8474, 0.2126], ["Al", 0.4714, 0.555, 0.6586], ["O", 0.4875, 0.0982, 0.5965], ["Zn", 0.3596, 0.3925, 0.5514], ["Al", 0.0146, 0.4111, 0.6675], ["O", 0.1052, 0.8499, 0.7278], ["Zn", 0.4607, 0.2143, 0.7548], ["O", 0.1587, 0.5495, 0.8501], ["Al", 0.8338, 0.2254, 0.8692], ["O", 0.0316, 0.6656, 0.8038], ["Zn", 0.9111, 0.0756, 0.3019], ["O", 0.5242, 0.5704, 0.7229], ["Zn", 0.0098, 0.8543, 0.3979], ["O", 0.3879, 0.4554, 0.8891], ["O", 0.4649, 0.4029, 0.2986], ["Al", 0.5184, 0.5909, 0.8533], ["O", 0.6913, 0.6193, 0.2252], ["Al", 0.188, 0.8064, 0.4905], ["Al", 0.7685, 0.0177, 0.4995], ["O", 0.9959, 0.8034, 0.2526], ["Al", 0.9097, 0.8225, 0.5033], ["O", 0.0036, 0.0029, 0.3468], ["Al", 0.6839, 0.5892, 0.5786], ["O", 0.5569, 0.4954, 0.5325], ["Zn", 0.3258, 0.7343, 0.8279], ["O", 0.754, 0.5059, 0.6154], ["O", 0.8219, 0.9785, 0.656], ["Al", 0.6916, 0.9784, 0.6956], ["O", 0.5509, 0.9833, 0.2527], ["O", 0.8015, 0.6905, 0.771], ["O", 0.3347, 0.0553, 0.2843], ["O", 0.0874, 0.4512, 0.445], ["O", 0.3501, 0.2137, 0.5231], ["O", 0.9461, 0.6039, 0.9063], ["O", 0.8328, 0.4364, 0.4378], ["O", 0.1101, 0.8191, 0.3427], ["Al", 0.1799, 0.7372, 0.7191], ["O", 0.6771, 0.7424, 0.8706], ["O", 0.3864, 0.732, 0.5808], ["O", 0.8404, 0.6836, 0.5447], ["O", 0.4672, 0.6836, 0.813], ["Zn", 0.3794, 0.1168, 0.4114], ["O", 0.9876, 0.2733, 0.9048], ["O", 0.6036, 0.6673, 0.6151], ["O", 0.7611, 0.1347, 0.7274], ["O", 0.5375, 0.4667, 0.816], ["O", 0.759, 0.0592, 0.8372], ["O", 0.1201, 0.1503, 0.2615], ["O", 0.6402, 0.8955, 0.4596], ["Al", 0.4557, 0.698, 0.7411], ["O", 0.4025, 0.9538, 0.3947], ["Zn", 0.2602, 0.3279, 0.2918], ["O", 0.7566, 0.5724, 0.3363], ["O", 0.837, 0.3177, 0.6487], ["O", 0.266, 0.2682, 0.3605], ["Al", 0.2473, 0.7939, 0.3691], ["Zn", 0.7253, 0.3951, 0.6729], ["Al", 0.1807, 0.2604, 0.6387], ["Al", 0.086, 0.6598, 0.8663], ["Zn", 0.8421, 0.8109, 0.2202], ["O", 0.0713, 0.9376, 0.8214], ["Al", 0.2799, 0.67, 0.6337], ["Al", 0.3857, 0.3203, 0.8473], ["O", 0.3182, 0.7916, 0.3039], ["O", 0.3201, 0.7493, 0.7553], ["O", 0.9849, 0.5035, 0.3492], ["Al", 0.0004, 0.2708, 0.4356], ["O", 0.6251, 0.8507, 0.7434], ["O", 0.2617, 0.8094, 0.6582], ["O", 0.2527, 0.1473, 0.7554], ["O", 0.8819, 0.3717, 0.5445], ["Zn", 0.6802, 0.8675, 0.8137], ["O", 0.631, 0.2288, 0.3309], ["O", 0.186, 0.037, 0.4171], ["O", 0.1223, 0.517, 0.6173], ["Zn", 0.622, 0.5897, 0.2938], ["O", 0.0904, 0.8928, 0.5048], ["H", 0.0716, 0.8059, 0.2319], ["H", 0.108, 0.1538, 0.2257], ["H", 0.6157, 0.5979, 0.2023], ["H", 0.2254, 0.7582, 0.2011], ["H", 0.8695, 0.5081, 0.9052], ["H", 0.7603, 0.7434, 0.8821], ["H", 0.9859, 0.2302, 0.9366], ["H", 0.6342, 0.2452, 0.8826]]}, "structure_after_r2scan": {"lattice_angstrom": [[11.0, 0.0, 0.0], [-5.5, 9.526, 0.0], [0.0, 0.0, 26.603]], "sites_fractional": [["Mo", 0.2248, 0.6728, 0.0671], ["S", 0.8904, 0.3401, 0.0082], ["S", 0.8893, 0.3393, 0.1257], ["Mo", 0.3902, 0.0053, 0.067], ["S", 0.0595, 0.6753, 0.0092], ["S", 0.0565, 0.6706, 0.1257], ["Mo", 0.2239, 0.1719, 0.0671], ["S", 0.891, 0.8388, 0.0091], ["S", 0.888, 0.8379, 0.1262], ["Mo", 0.3892, 0.5045, 0.0661], ["S", 0.0564, 0.1715, 0.0092], ["S", 0.0566, 0.1725, 0.1259], ["Mo", 0.5581, 0.8396, 0.0654], ["S", 0.2221, 0.5051, 0.0078], ["S", 0.2241, 0.5054, 0.1256], ["Mo", 0.5567, 0.3385, 0.0665], ["S", 0.223, 0.0047, 0.0084], ["S", 0.2253, 0.0073, 0.1262], ["Mo", 0.7226, 0.6705, 0.0667], ["S", 0.3894, 0.3374, 0.0078], ["S", 0.3906, 0.3394, 0.1256], ["Mo", 0.889, 0.0056, 0.0674], ["S", 0.5567, 0.6706, 0.0073], ["S", 0.5552, 0.672, 0.1243], ["Mo", 0.7235, 0.1726, 0.0666], ["S", 0.3899, 0.8391, 0.0075], ["S", 0.3944, 0.8396, 0.1245], ["Mo", 0.8904, 0.506, 0.0664], ["S", 0.5561, 0.1714, 0.008], ["S", 0.557, 0.1724, 0.1256], ["Mo", 0.0581, 0.8396, 0.0681], ["S", 0.7234, 0.505, 0.0075], ["S", 0.7234, 0.5039, 0.125], ["Mo", 0.0562, 0.3394, 0.0672], ["S", 0.7255, 0.0074, 0.0073], ["S", 0.7219, 0.0055, 0.1254], ["O", 0.077, 0.3026, 0.6838], ["Zn", 0.7148, 0.1699, 0.2805], ["Zn", 0.2601, 0.9893, 0.8472], ["O", 0.5123, 0.7062, 0.2943], ["Al", 0.2558, 0.634, 0.5332], ["Al", 0.4381, 0.1225, 0.5348], ["O", 0.8303, 0.1855, 0.4672], ["O", 0.9083, 0.3119, 0.8125], ["O", 0.6982, 0.0001, 0.332], ["Zn", 0.7065, 0.4048, 0.3743], ["Al", 0.0266, 0.3813, 0.3222], ["Zn", 0.9177, 0.5653, 0.5666], ["Zn", 0.0134, 0.4911, 0.7846], ["O", 0.1344, 0.0918, 0.6622], ["Al", 0.1095, 0.1067, 0.7998], ["Al", 0.3685, 0.9307, 0.2585], ["O", 0.2411, 0.8214, 0.872], ["O", 0.4721, 0.5686, 0.4204], ["Al", 0.8418, 0.1505, 0.7814], ["O", 0.7839, 0.9287, 0.2501], ["Zn", 0.4655, 0.9045, 0.4621], ["O", 0.9102, 0.26, 0.2777], ["Zn", 0.2962, 0.5643, 0.4367], ["Al", 0.0042, 0.5404, 0.4154], ["O", 0.0136, 0.2567, 0.3691], ["O", 0.727, 0.2765, 0.9011], ["Al", 0.3363, 0.6475, 0.3151], ["Zn", 0.5342, 0.3732, 0.4808], ["O", 0.0495, 0.5495, 0.7142], ["Zn", 0.1291, 0.9828, 0.2964], ["O", 0.4087, 0.1771, 0.8385], ["O", 0.2352, 0.4665, 0.5272], ["O", 0.6025, 0.2347, 0.5041], ["O", 0.11, 0.6654, 0.5366], ["Zn", 0.435, 0.4193, 0.377], ["O", 0.1953, 0.2477, 0.8408], ["O", 0.3517, 0.9677, 0.4985], ["Zn", 0.1746, 0.3968, 0.8744], ["O", 0.0652, 0.2154, 0.5848], ["O", 0.3134, 0.723, 0.4771], ["O", 0.7013, 0.0319, 0.5603], ["Zn", 0.1646, 0.0904, 0.4894], ["Al", 0.2067, 0.028, 0.706], ["Zn", 0.9442, 0.6579, 0.3142], ["O", 0.1066, 0.725, 0.4278], ["O", 0.0795, 0.1799, 0.4508], ["O", 0.547, 0.9391, 0.6543], ["Zn", 0.047, 0.3685, 0.5579], ["Zn", 0.7137, 0.2012, 0.5929], ["O", 0.3823, 0.0668, 0.6986], ["Zn", 0.6452, 0.7318, 0.4332], ["O", 0.838, 0.7833, 0.4402], ["Al", 0.6331, 0.537, 0.7588], ["Al", 0.9725, 0.7816, 0.7824], ["Al", 0.1101, 0.1413, 0.387], ["Al", 0.4175, 0.9844, 0.6488], ["O", 0.5172, 0.3142, 0.4124], ["Zn", 0.5793, 0.8419, 0.5963], ["O", 0.2857, 0.6587, 0.3766], ["O", 0.204, 0.4749, 0.2971], ["O", 0.3473, 0.3929, 0.6287], ["Zn", 0.4644, 0.2385, 0.3022], ["O", 0.9607, 0.0898, 0.7702], ["Al", 0.6246, 0.8873, 0.2791], ["Zn", 0.971, 0.0961, 0.6977], ["O", 0.8702, 0.9564, 0.5231], ["Zn", 0.571, 0.0389, 0.3622], ["O", 0.3677, 0.6368, 0.6784], ["O", 0.6201, 0.3813, 0.733], ["Al", 0.7792, 0.3116, 0.4868], ["Zn", 0.8916, 0.0372, 0.591], ["O", 0.2426, 0.843, 0.2103], ["Al", 0.4637, 0.5548, 0.6585], ["O", 0.4816, 0.1005, 0.5965], ["Zn", 0.3509, 0.3918, 0.551], ["Al", 0.0064, 0.4109, 0.6683], ["O", 0.0985, 0.8482, 0.7292], ["Zn", 0.4526, 0.213, 0.7549], ["O", 0.1514, 0.5489, 0.8515], ["Al", 0.831, 0.224, 0.8705], ["O", 0.0172, 0.6618, 0.8073], ["Zn", 0.9122, 0.0804, 0.2997], ["O", 0.516, 0.5696, 0.7229], ["Zn", 0.003, 0.8529, 0.3972], ["O", 0.3828, 0.4543, 0.8899], ["O", 0.4629, 0.4085, 0.2974], ["Al", 0.511, 0.59, 0.8533], ["O", 0.6891, 0.6225, 0.2246], ["Al", 0.1793, 0.8049, 0.4902], ["Al", 0.7609, 0.0171, 0.4989], ["O", 0.9957, 0.8019, 0.2515], ["Al", 0.9012, 0.8214, 0.5029], ["O", 0.9982, 0.0026, 0.3451], ["Al", 0.6741, 0.5872, 0.5778], ["O", 0.5475, 0.4964, 0.5311], ["Zn", 0.3178, 0.7334, 0.8283], ["O", 0.7405, 0.4992, 0.614], ["O", 0.8139, 0.9779, 0.6566], ["Al", 0.6829, 0.978, 0.6957], ["O", 0.5506, 0.9877, 0.2508], ["O", 0.7929, 0.6896, 0.7711], ["O", 0.3315, 0.0585, 0.2803], ["O", 0.081, 0.4513, 0.4438], ["O", 0.3434, 0.2137, 0.5226], ["O", 0.9438, 0.599, 0.9115], ["O", 0.8258, 0.4352, 0.4371], ["O", 0.107, 0.8204, 0.3419], ["Al", 0.1736, 0.7373, 0.7186], ["O", 0.6686, 0.7433, 0.8704], ["O", 0.3772, 0.7303, 0.5803], ["O", 0.8313, 0.682, 0.5442], ["O", 0.4567, 0.6795, 0.8128], ["Zn", 0.3724, 0.1199, 0.4089], ["O", 0.9852, 0.2672, 0.9055], ["O", 0.595, 0.6666, 0.6146], ["O", 0.7518, 0.1334, 0.7283], ["O", 0.5292, 0.4654, 0.8158], ["O", 0.7529, 0.0587, 0.838], ["O", 0.1181, 0.1527, 0.2596], ["O", 0.6319, 0.8949, 0.459], ["Al", 0.4468, 0.6964, 0.7412], ["O", 0.3971, 0.9559, 0.3948], ["Zn", 0.2585, 0.3304, 0.29], ["O", 0.7553, 0.5746, 0.336], ["O", 0.8292, 0.3171, 0.6489], ["O", 0.2656, 0.2568, 0.3569], ["Al", 0.2436, 0.7959, 0.3687], ["Zn", 0.7155, 0.3929, 0.6724], ["Al", 0.1722, 0.2603, 0.6393], ["Al", 0.0786, 0.6585, 0.8686], ["Zn", 0.8428, 0.8128, 0.2208], ["O", 0.0632, 0.9364, 0.8222], ["Al", 0.2719, 0.669, 0.6333], ["Al", 0.3792, 0.3193, 0.8476], ["O", 0.3177, 0.7966, 0.303], ["O", 0.3116, 0.7483, 0.7557], ["O", 0.9827, 0.5052, 0.3485], ["Al", 0.9964, 0.271, 0.4347], ["O", 0.6159, 0.8501, 0.7435], ["O", 0.2547, 0.8093, 0.6579], ["O", 0.2441, 0.1446, 0.7563], ["O", 0.8716, 0.3681, 0.5442], ["Zn", 0.6718, 0.8678, 0.8134], ["O", 0.623, 0.2281, 0.3313], ["O", 0.1785, 0.0343, 0.4165], ["O", 0.1135, 0.516, 0.618], ["Zn", 0.6219, 0.595, 0.2942], ["O", 0.0815, 0.8909, 0.5045], ["H", 0.0711, 0.8051, 0.2305], ["H", 0.1055, 0.1559, 0.2238], ["H", 0.6105, 0.6075, 0.204], ["H", 0.2232, 0.7481, 0.206], ["H", 0.8662, 0.5039, 0.9085], ["H", 0.7529, 0.7458, 0.8818], ["H", 0.987, 0.2096, 0.9325], ["H", 0.635, 0.2465, 0.8875]]}, "definitions": "The barrier for holes is the channel's valence edge less the insulator's, and that for electrons is the insulator's conduction edge less the channel's. By our own rule, the glass's valence edge passes over one filled level for every 20 anions, which in oxides usually puts it 0.2 to 0.7 eV under the highest, and with nitrogen can put it further. Its conduction edge passes over up to as many empty levels that are spread over fewer than ten atoms.", "run_times": ["r²SCAN and HSE06 on the channel in our DFT code, 2 runs (3 to 12 atoms): 8 to 30 s each on 16 vCPUs (AMD EPYC, Intel Xeon).", "melt, quench and vibrations of the glass with PET-MAD, 6 runs (135 atoms): 1,698 to 4,208 s each on 4 vCPUs (AMD EPYC, Intel Xeon).", "r²SCAN relaxation of the glass in our DFT code, 6 runs (135 atoms): 118 to 865 s each on 16 vCPUs (AMD EPYC, Intel Xeon).", "levels of the glass in our DFT code, once with HSE06 and twice with dielectric-dependent PBE0, 6 runs (135 atoms): 339 to 530 s each on 16 vCPUs (AMD EPYC).", "melt and quench of the film with PET-MAD, 16 runs (156 atoms): 2,722 to 3,542 s each on 4 vCPUs (AMD EPYC).", "relaxation of the sheet on the film with PET-MAD and D3, 16 runs (192 atoms): 444 to 958 s each on 4 vCPUs (AMD EPYC).", "r²SCAN+rVV10 relaxation of the stack in our DFT code, 16 runs (192 atoms): 67 to 152 s each on 16 vCPUs (AMD EPYC, Intel Xeon)."]}